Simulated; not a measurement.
{"formula": "FeSe2O5", "space_group": "C2/c", "property": "altermagnetism and spin splitting", "method": {"name": "r²SCAN+U (U = 2.5 eV on Fe)", "program": "dft", "known_error": "Its classing of a given order agreed with a second analysis for all 137 antiferromagnets in our tests, so it is as sure as the calculated order and structure."}, "notes": ["The remaining notes are on the crystal's structure and ground state.", "In our tests on oxides, the gap in r²SCAN with a U missed measured ones by 0.5 eV on average, and was about as often too wide as too narrow.", "r²SCAN+U can choose the wrong magnetic order, or give one to a crystal that really has none."], "structure": {"cell": {"a": 7.942, "b": 10.76, "c": 5.896, "beta": 118.52}, "sites": [["Fe", "4e", 0, 0.0759, 0.25], ["Se", "8f", 0.1489, 0.3561, 0.1236], ["O", "4e", 0, 0.4234, 0.25], ["O", "8f", 0.1484, 0.0686, 0.6702], ["O", "8f", 0.188, 0.2113, 0.235]], "relaxed_in": "r²SCAN+U (U = 2.5 eV on Fe)", "starting_structure": "a guess, made by putting other elements into another crystal's structure, and relaxing or resizing it with learned potentials"}, "values": {"is_altermagnet": false, "largest_spin_moment_within_a_sphere_μB": 3.5}, "ground_state": {"method": "r²SCAN+U", "program": "dft", "energy_above_hull_meV_per_atom": 40, "magnetic_order": "antiferromagnetic"}, "notes_on_the_results": {"notes": ["In the calculated order, spins are opposed in all of the Fe–Fe pairs at 3.37 Å. The real crystal's pattern can be another.", "It isn't an altermagnet, since a translation takes one spin's atoms to the other's, which makes the two spins' bands the same at every k-point. None of the orders that were searched is one."]}}